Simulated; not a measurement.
{"formula": "FeVF6", "space_group": "R-3", "property": "effective masses", "method": {"name": "r²SCAN+U without spin–orbit coupling or phonons, as the bare bands' conductivity masses, averaged over each edge's carriers at 300 K", "program": "The DFT code and BoltzTraP2 26.3.1"}, "notes": ["A carrier's mass is the harmonic mean over directions.", "The distance to the next band is the least at one k-point, among the states within 0.1 eV of the edge.", "A density-of-states mass is that of one band with both spins which would hold as many carriers.", "The moments are held in their order, which a real crystal may have lost at 300 K. Another order, even of nearly the same energy, can halve or double a heavy mass.", "These masses can depend strongly on the U, and with the same U two codes differed by a quarter in one of our tests. Real carriers in such a crystal may hop as small polarons, which are left out.", "Coordinates of k are in the reciprocal axes of the conventional cell.", "The remaining notes are on the crystal's structure and ground state.", "In our tests on five chlorides and bromides, the gap in r²SCAN with a U was up to 1.5 eV too narrow. We have tested no fluoride, whose gap may be several eV too narrow.", "r²SCAN+U can choose the wrong magnetic order, or give one to a crystal that really has none."], "caution": "Some of these results are doubtful; see the notes after them.", "values": {"electron_mass_mₑ": 3.4, "electron_masses_by_direction_mₑ": {"in the ab plane": 3.7, "along c": 3.0}, "electron_density_of_states_mass_mₑ": 2.0, "effective_density_of_conduction_states_at_300_K_per_cm3": 7.1e+19, "conduction_bottom_at": "Γ", "distance_to_the_next_conduction_band_of_its_spin_eV": 0.24, "distance_to_the_conduction_bottom_of_the_other_spin_eV": 1.89, "hole_mass_mₑ": 7.7, "hole_masses_by_direction_mₑ": {"in the ab plane": 8.4, "along c": 6.6}, "hole_density_of_states_mass_mₑ": 16, "effective_density_of_valence_states_at_300_K_per_cm3": 1.5e+21, "valence_top_at": "zone-boundary point k = (0.5, 0, 0.5)", "distance_to_the_next_valence_band_of_its_spin_eV": 0.0, "distance_to_the_valence_top_of_the_other_spin_eV": 2.65}, "structure": {"cell": {"a": 5.078, "c": 13.459}, "sites": [["Fe", "3a", 0, 0, 0], ["V", "3b", 0, 0, 0.5], ["F", "18f", -0.0014, 0.3834, 0.75]], "relaxed_in": "r²SCAN+U (U = 2.5 eV on Fe and 1 eV on V)", "starting_structure": "a calculated one from the Alexandria database"}, "ground_state": {"method": "r²SCAN+U", "program": "dft", "energy_above_hull_meV_per_atom": 1, "magnetic_order": "ferrimagnetic"}, "notes_on_the_results": {"notes": ["The gap of these bands, 1.18 eV, is well under HSE06's, 2.52, but HSE06 can overstate the gaps of such compounds, so either may be the nearer."], "on_the_method": {"known_error": "We have no test on magnets or on bands as narrow as its electrons' and holes', whose masses depend strongly on the functional and the U, and whose real carriers often hop as small polarons."}}, "run_times": {"this_property": ["r²SCAN+U single point with band energies, 4 runs (8 atoms, 432 k-points, spin-polarised): from 11 s (bands at 90 k-points) to 15 s (bands at 320 k-points) on 16 vCPUs (AMD EPYC), summing to 53 s.", "r²SCAN+U single point with band energies (8 atoms, 432 k-points, bands at 26 k-points, spin-polarised): 18 s on 4 vCPUs (AMD EPYC).", "BoltzTraP2, band interpolation and Boltzmann transport (8 atoms, 5 bands, 374 irreducible k-points): 12 s on 4 vCPUs (AMD EPYC).", "Together these used 16 vCPU-minutes."]}}